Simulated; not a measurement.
{"formula": "Y4TaN5", "space_group": "I4", "property": "surface energy and work function", "of": {"face": "(1 0 1)", "terminations": ["half a plane of N, with Y at 0.62 Å beneath it as cut", "half a plane of N, with Y at 0.21 Å beneath it as cut"]}, "method": {"name": "r²SCAN on a slab", "program": "dft", "known_error": "In our r²SCAN tests, work functions were 0.2 eV too low on average and up to 0.7 (37 faces of 16 crystals), and five elements' mean surface energies within 21% of measurement; compounds' are untested."}, "notes": ["Those differ slightly, which adds to the error of any difference between the runs, and can by itself fail a check.", "The surface stress is rough: in our test on one face of a metal, it went from 0.8 to 1.9 N/m with the mesh and the thickness.", "The cut leaves half of one plane on each side, and a face that ends in a whole plane can have very different values.", "The cut breaks 26.8 Y–Y (3.35 to 3.39 Å), 23.8 Y–N (2.40 to 2.56 Å), 11.9 Y–Ta (3.27 to 3.54 Å) and 3.0 Ta–N (2.00 to 2.86 Å) bonds per nm², for the two new faces together.", "The slab's two sides differ, so its energy and stress are their means, and any pair of numbers is in the order of the terminations.", "The slab is bare and stoichiometric. A learned potential (PET-OMat) chose its cut and starting positions, from which r²SCAN relaxed it, with its middle held. A reconstruction may have been missed, and no other thickness was tried.", "The values leave out spin–orbit coupling."], "values": {"mean_surface_energy_J_per_m2": 1.7, "work_function_eV": [2.6, 2.5], "mean_tensile_surface_stress_averaged_over_directions_N_per_m": 0.9, "outer_atoms_move_out_from_slab_middle_A": [{"N": -0.63}, {"N": -0.11}]}, "structure": {"cell": {"a": 7.504, "c": 4.861}, "sites": [["Y", "8c", 0.1013, 0.3013, 0], ["Ta", "2a", 0, 0, 0.4609], ["N", "2a", 0, 0, 0.0496], ["N", "8c", 0.0927, 0.2769, 0.4968]], "relaxed_in": "r²SCAN", "starting_structure": "a calculated one from the Alexandria database", "slab": {"atoms": 60, "thickness_A": 12.2, "surface_cell": {"a": 5.84, "b": 11.67, "gamma": 100.0}}}, "ground_state": {"method": "r²SCAN", "program": "dft", "energy_above_hull_meV_per_atom": 63, "magnetic_order": "none"}, "notes_on_the_results": {"notes": ["Relaxing forms new Ta–N bonds of 1.95 Å in place of severed ones.", "Another cut of this face gives 1.6 J/m², as the mean of its two sides."]}, "run_times": {"this_property": ["The learned potential PET-OMat, first guess at the structure, which DFT may not use (10 atoms): 11 s on 4 vCPUs (AMD EPYC).", "The learned potential PET-OMat, screening and relaxations of candidate slabs, 3 runs (at most 112 atoms): from 38 s (1 face) to 3.4 min (14 faces) on 16 vCPUs (AMD EPYC), summing to 4.9 min.", "r²SCAN relaxation in a fixed cell (50 atoms, 25 k-points, cell with vacuum, 7 steps): 21 s on one H100 GPU.", "r²SCAN single point (50 atoms, 64 k-points, cell with vacuum): 72 s on 16 vCPUs (AMD EPYC).", "r²SCAN single point (10 atoms, 1,728 k-points): 2.5 min on 4 vCPUs (Intel Xeon 6975P-C).", "r²SCAN relaxation in a fixed cell, 3 runs (cell with vacuum): from 71 s (30 atoms, 56 k-points, 7 steps) to 3.4 min (60 atoms, 28 k-points, 10 steps) on 16 vCPUs (AMD EPYC), summing to 6.0 min.", "r²SCAN single point, 6 runs: from 42 s (10 atoms, 1,560 k-points) to 2.8 min (60 atoms, 50 k-points, cell with vacuum) on 16 vCPUs (AMD EPYC), summing to 7.4 min.", "Together these used 5.4 vCPU-hours and 21 s of an H100.", "These runs were for 4 cuts of its faces together."]}}